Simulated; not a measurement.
{"formula": "TiMnGa2", "space_group": "P4/mmm", "property": "magnetocrystalline anisotropy and orbital moments", "method": {"name": "r²SCAN with spin–orbit coupling, in the projected form, by second variation, summed by tetrahedra", "program": "dft", "known_error": "On 20 ferromagnetic metals in our tests, given their measured structures and orders, it had the measured easy direction for 16 and the anisotropy constant within a factor of two for 10, but another order can reverse its sign. r²SCAN has no unique form for spins that can tilt. On 60 random magnets with small cells, in the DFT code but with smearing, older PAW data and coarser k-meshes, the spin–orbit part in its multicollinear form, which we trust less, differed from the projected form's by a median of 21%, and had the other sign for 6. In the projected form, second variation came within 10% of self-consistent runs for 56 of the 58 of those that had both."}, "notes": ["The anisotropy field is 2K/M, the magnetic hardness is √(K/μ₀M²), and the bound on the energy product is for a coercivity as large as that field.", "The anisotropy is for 0 K, and includes the dipolar energy. We haven't tested the orbital moments against measurements.", "The remaining notes are on the crystal's structure and ground state.", "r²SCAN can give a metal moments that are too large, or that the real one lacks, and can choose the wrong order."], "structure": {"cell": {"a": 3.909, "c": 3.9}, "sites": [["Ti", "1a", 0, 0, 0], ["Mn", "1c", 0.5, 0.5, 0], ["Ga", "2e", 0, 0.5, 0.5]], "relaxed_in": "r²SCAN", "starting_structure": "a calculated one from the Alexandria database"}, "values": {"anisotropy_constant_MJ_per_m3": 0.46, "anisotropy_energy_meV_per_magnetic_atom": 0.17, "easy_axis": "c", "direction_is_clear_of_the_k_point_error": true, "anisotropy_field_T": 1.9, "magnetic_hardness_parameter": 1.27, "bound_on_the_energy_product_kJ_per_m3": 70, "spin_magnetisation_T": 0.59, "orbital_moments_μB": {"spins along c": {"Ti": -0.014, "Mn": 0.011}, "spins along a": {"Ti": -0.007, "Mn": 0.011}}}, "ground_state": {"method": "r²SCAN", "program": "dft", "energy_above_hull_meV_per_atom": 0, "magnetic_order": "ferromagnetic"}, "notes_on_the_results": {"notes": ["Spin–orbit coupling is added to the collinear state by second variation. In r²SCAN the spin moments within atomic spheres are Ti −0.44, Mn 3.55 μB. The magnetic atoms are taken to be those of Mn.", "The easy axis is c. Spins at right angles to it, along a, cost 0.170 meV per magnetic atom more, so K = 0.46 MJ/m³, to within about 0.01 from the k-points and how they are summed.", "In meV per magnetic atom, the energy along a less that along c is made of +0.145 from spin–orbit coupling in second variation with smearing, +0.001 from removing the smearing and +0.024 from the dipolar fields between the atoms (without a sample's shape). Half the change in each element's spin–orbit energy is Ti +0.008, Mn +0.104, Ga +0.033. That splits what two elements cause together equally between them, and would add up to the first part if second order were exact.", "Orbital moments are means over a site's atoms, projected on orthogonalised (Löwdin) atomic orbitals, in second variation, and positive where parallel to the atom's spin.", "The dipolar part is summed over the spin density of the run without spin–orbit coupling. It leaves out each atom's field on itself, taking an atom to be all the points that lie nearest to it. With touching spheres as the atoms, it would be +0.025 meV per magnetic atom, in place of +0.024.", "In its projected form, r²SCAN sees the spin density only along the direction that is being tested, so a tilt of the spins away from that direction has no exchange field.", "The finest k-mesh has 5,488 points. The directions' energies are summed on it by tetrahedra, which have no smearing but converge more slowly with the k-mesh. The density, the spin and orbital moments and the elements' shares have a Gaussian smearing of 0.1 eV. The PAW data and the cutoff, of 528 eV, are the defaults of the DFT code."]}, "run_times": {"this_property": ["r²SCAN single point (4 atoms, 686 k-points, spin-polarised): 10 s on 4 vCPUs (Intel Xeon).", "NumPy and SciPy, dipolar sum over the spin density: 1 s on 4 vCPUs (Intel Xeon).", "r²SCAN single point with force-theorem magnetic anisotropy, continued from the converged state (4 atoms, 686 k-points, 5,488-point k-mesh for the non-self-consistent bands, spin-polarised): 68 s on 4 vCPUs (Intel Xeon).", "Together these used 5.3 vCPU-minutes."]}}